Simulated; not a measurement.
{"formula": "Rb3LiZn2F8", "space_group": "P-3m1", "property": "spin–orbit splittings at the band edges", "method": {"name": "r²SCAN with spin–orbit coupling", "program": "dft", "known_error": "In our tests on 11 semiconductors with no atom heavier than tellurium, r²SCAN's split-off energies were typically 5% under the measured ones (in Carrier and Wei, arXiv:cond-mat/0403409), while its gaps are usually too narrow, and its spin splittings have had only one test against measurement (Sakano et al., arXiv:1205.3005)."}, "notes": ["The bands, and so the gap, were made self-consistent with spin–orbit coupling, with no atom moved.", "The crystal has an inversion, which with time reversal keeps every level twofold, so no band's spins are split.", "The remaining notes are on the crystal's structure and ground state.", "The gap of a halide in r²SCAN is typically 25 to 35% too narrow, by our tests."], "values": {"r²SCAN_gap_without_the_coupling_eV": 5.67, "r²SCAN_gap_with_the_coupling_eV": 5.66, "valence_top_at": "Γ", "conduction_bottom_at": "Γ", "valence_spin_splitting_meV": 0, "valence_spin_splitting_coefficient_α_eV_Å": 0, "conduction_spin_splitting_meV": 0, "conduction_spin_splitting_coefficient_α_eV_Å": 0}, "structure": {"cell": {"a": 5.837, "c": 7.706}, "sites": [["Rb", "1a", 0, 0, 0], ["Rb", "2d", "1/3", "2/3", 0.359], ["Li", "1b", 0, 0, 0.5], ["Zn", "2d", "1/3", "2/3", 0.7769], ["F", "2d", "1/3", "2/3", 0.0168], ["F", "6i", 0.1631, 0.8369, 0.6686]], "relaxed_in": "r²SCAN", "starting_structure": "a calculated one from the Alexandria database"}, "ground_state": {"method": "r²SCAN", "program": "dft", "energy_above_hull_meV_per_atom": 83, "magnetic_order": "none"}, "notes_on_the_results": {"notes": ["Without the coupling, neither edge is a threefold level that lies clear of the other bands, so no split-off energy is given."]}, "run_times": {"this_property": ["r²SCAN+SOC single point with band energies (14 atoms, 48 k-points, with a search for the band edges over many further k-points): 13 s on 16 vCPUs (Intel Xeon)."]}}